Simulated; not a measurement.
{"formula": "Zr2TiPt4Sb4", "space_group": "I-42m", "property": "Raman spectrum", "method": {"name": "harmonic modes at Γ, from force constants, Born charges and Raman tensors by perturbation theory in r²SCAN, with Placzek's formula for a powder's areas at 532 nm and 300 K, off resonance", "program": "The DFT code, with our own scripts for the modes, their symmetries and their areas", "known_error": "In our tests on 40 insulators, half of 110 measured Raman lines were met within 1.4%, and nine in ten within 7%; the line of largest area was the one that is measured strongest in 8 of 10 crystals (whose spectra we took from memory), and no efficiency was set against a measured one."}, "notes": ["Strongest means of largest area. Widths aren't calculated, and a narrow line may stand taller.", "Only a few kinds of bond are examined in naming a mode's motion, so it may also stretch others.", "Polar modes are given at their transverse frequencies, with only the Raman area that is scattered within about 15 cm⁻¹ of those. Their longitudinal and oblique waves scatter at other frequencies, and are left out of the lines, the total and the shares.", "Stability away from Γ wasn't calculated.", "The values leave out spin–orbit coupling."], "caution": "Some of these results are doubtful; see the notes after them.", "structure": {"cell": {"a": 6.315, "c": 12.45}, "sites": [["Zr", "4d", 0, 0.5, 0.25], ["Ti", "2a", 0, 0, 0], ["Pt", "8i", 0.2294, 0.2294, 0.127], ["Sb", "4c", 0, 0.5, 0], ["Sb", "4e", 0, 0, 0.2682]], "relaxed_in": "r²SCAN", "starting_structure": "a calculated one from the Open Quantum Materials Database"}, "values": {"lines_allowed_by_symmetry": 19, "strongest_line_cm-1": 214, "strongest_line_percent_of_area": 21, "strongest_line_efficiency_1e-9_per_cm_per_sr": 1500, "total_efficiency_1e-9_per_cm_per_sr": 7100, "lines": [{"frequency_cm-1": 91, "symmetry": "E", "area_percent_of_strongest": 27, "kinetic_energy_and_motion": "Pt 72%, Sb 25%"}, {"frequency_cm-1": 96, "symmetry": "E", "area_percent_of_strongest": 26, "kinetic_energy_and_motion": "Pt 77%, Sb 22%"}, {"frequency_cm-1": 101, "symmetry": "A1", "area_percent_of_strongest": 43, "kinetic_energy_and_motion": "Pt 51%, Sb 49%"}, {"frequency_cm-1": 108, "symmetry": "B2", "area_percent_of_strongest": 3, "kinetic_energy_and_motion": "Pt 66%, Sb 29%"}, {"frequency_cm-1": 112, "symmetry": "B1", "area_percent_of_strongest": 12, "kinetic_energy_and_motion": "Pt 93%"}, {"frequency_cm-1": 122, "symmetry": "E", "area_percent_of_strongest": 4, "kinetic_energy_and_motion": "Sb 72%; stretches Pt–Sb"}, {"frequency_cm-1": 131, "symmetry": "A1", "area_percent_of_strongest": 6, "kinetic_energy_and_motion": "Pt 99%"}, {"frequency_cm-1": 134, "symmetry": "B2", "area_percent_of_strongest": 13, "kinetic_energy_and_motion": "Sb 50%, Pt 32%, Zr 15%"}, {"frequency_cm-1": 137, "symmetry": "E", "area_percent_of_strongest": 7, "kinetic_energy_and_motion": "Sb 61%, Zr 23%, Pt 16%; stretches Pt–Sb"}, {"frequency_cm-1": 148, "symmetry": "E", "area_percent_of_strongest": 3, "kinetic_energy_and_motion": "Sb 69%, Zr 17%; stretches Pt–Sb"}, {"frequency_cm-1": 154, "symmetry": "A1", "area_percent_of_strongest": 26, "kinetic_energy_and_motion": "Sb 50%, Pt 50%; stretches Pt–Sb"}, {"frequency_cm-1": 166, "symmetry": "B2", "area_percent_of_strongest": 40, "kinetic_energy_and_motion": "Sb 54%, Pt 41%; stretches Pt–Sb"}, {"frequency_cm-1": 168, "symmetry": "E", "area_percent_of_strongest": 53, "kinetic_energy_and_motion": "Sb 60%, Pt 39%; stretches Pt–Sb"}, {"frequency_cm-1": 207, "symmetry": "B1", "area_percent_of_strongest": 10, "kinetic_energy_and_motion": "Zr 93%"}, {"frequency_cm-1": 214, "symmetry": "E", "area_percent_of_strongest": 100, "kinetic_energy_and_motion": "Zr 66%, Sb 17%"}, {"frequency_cm-1": 219, "symmetry": "B2", "area_percent_of_strongest": 64, "kinetic_energy_and_motion": "Zr 56%, Sb 23%"}, {"frequency_cm-1": 232, "symmetry": "E", "area_percent_of_strongest": 4, "kinetic_energy_and_motion": "Zr 60%, Sb 31%"}, {"frequency_cm-1": 253, "symmetry": "B2", "area_percent_of_strongest": 4, "kinetic_energy_and_motion": "Ti 79%"}, {"frequency_cm-1": 258, "symmetry": "E", "area_percent_of_strongest": 33, "kinetic_energy_and_motion": "Ti 81%"}], "optical_modes_by_where_symmetry_allows_them": {"Raman": "3A1 + 2B1", "Raman and infrared": "5B2 + 9E", "neither Raman nor infrared": "2A2"}, "mean_electronic_permittivity": 16.65}, "ground_state": {"method": "r²SCAN", "program": "dft", "energy_above_hull_meV_per_atom": 4, "magnetic_order": "none"}, "notes_on_the_results": {"notes": ["For the three strongest lines, the sites with at least 15% of the kinetic energy are: Zr (66%) and Sb2 (16%) in the E line at 214 cm⁻¹; Zr (56%) and Sb1 (22%) in the B2 line at 219 cm⁻¹; Pt (39%), Sb2 (35%) and Sb1 (25%) in the E line at 168 cm⁻¹. An element's sites are numbered in the structure's order.", "With a least direct gap of only 1.31 eV in r²SCAN, the Raman strengths are rough, and in our test a gap of 1.2 eV gave ZnO the wrong strongest line. They grow fast as a gap narrows, so any error in the gap shows in them, and a laser of 2.33 eV that is near the real gap, or above it, gives other strengths, by resonance.", "The remaining notes are on the crystal's structure and ground state.", "Without spin–orbit coupling, a narrow gap in r²SCAN of a compound of Sb, Te, Hg or Tl can be too wide as well as too narrow."]}, "run_times": {"this_property": ["r²SCAN DFPT Γ-point phonons, permittivity and Born charges with their ground state (11 atoms, 5×5×5 k-mesh, further k-points of its own for the field's response): 70 s on 16 vCPUs (AMD EPYC).", "r²SCAN DFPT Raman tensors and χ⁽²⁾ with their ground state (11 atoms, 4×4×4 k-mesh, 6×6×6 k-mesh for the density and further k-points of its own for the field's response): 11 min on 16 vCPUs (Intel Xeon).", "Together these used 3.4 vCPU-hours."]}}